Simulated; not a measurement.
{"formula": "BaBiO3", "space_group": "P2_1/c", "property": "surface energy and band edges", "of": {"face": "(1 1 1)", "termination": "2 O, with 2 O at 0.15 Å and O at 1.06 Å beneath it as cut"}, "method": {"name": "r²SCAN on a slab, with HSE06 for the band edges that are marked so", "program": "dft", "known_error": "In our tests on ten faces, ionisation energies were on average 0.4 eV off in HSE06 and 0.8 in r²SCAN, and up to 1.1 and 1.7 too low (MgO), and seven faces' affinities 0.3 and 0.4 eV off on average, and up to 0.9 and 1.2; the surface energy is untested."}, "notes": ["The slab is bare and stoichiometric. A learned potential (PET-OMat) chose its cut and starting positions, from which r²SCAN relaxed it, with its middle held. A reconstruction may have been missed."], "caution": "The crystal's structure or ground state is in some doubt; see the notes after the results.", "structure": {"cell": {"a": 6.2, "b": 6.154, "c": 10.645, "beta": 125.31}, "sites": [["Ba", "4e", 0.243, 0.0103, 0.7491], ["Bi", "2a", 0, 0, 0], ["Bi", "2d", 0.5, 0, 0.5], ["O", "4e", 0.1871, 0.2455, 0.461], ["O", "4e", 0.2127, 0.7295, 0.4616], ["O", "4e", 0.3103, 0.0071, 0.2395]], "relaxed_in": "r²SCAN", "starting_structure": "a measured one from the Crystallography Open Database", "slab": {"atoms": 120, "thickness_A": 18.5, "surface_cell": {"a": 8.74, "b": 12.3, "gamma": 90.1}}}, "values": {"surface_energy_J_per_m2": 0.65, "ionisation_energy_eV": 4.77, "electron_affinity_eV": 4.46, "ionisation_energy_hse06_eV": 5.03, "electron_affinity_hse06_eV": 4.33, "gap_at_face_eV": 0.31, "tensile_surface_stress_averaged_over_directions_N_per_m": 0.0, "outer_atoms_move_out_from_slab_middle_A": {"O": -0.46}}, "ground_state": {"method": "r²SCAN", "program": "dft", "energy_above_hull_meV_per_atom": 0, "magnetic_order": "none"}, "notes_on_the_results": {"notes": ["The cut breaks 13.0 Ba–O (2.77 to 3.27 Å) and 7.4 Bi–O (2.13 to 2.30 Å) bonds per nm², besides 9.3 Ba–O (3.42 to 3.50 Å) contacts, for the two new faces together.", "The values leave out spin–orbit coupling, which takes the crystal's gap from 0.31 to 0.23 eV, and can move both band edges.", "The remaining notes are on the crystal's structure and ground state.", "In r²SCAN, a gap as narrow as this crystal's is often half the real one, or less."]}, "run_times": {"this_property": ["The learned potential PET-OMat, first guess at the structure, which DFT may not use (20 atoms): 18 s on 4 vCPUs (AMD EPYC).", "The learned potential PET-OMat, screening and relaxations of candidate slabs, 3 runs (at most 128 atoms): from 69 s (1 face) to 12 min (14 faces) on 16 vCPUs, summing to 15 min.", "r²SCAN relaxation in a fixed cell, 8 runs (cell with vacuum): from 60 s (40 atoms, 16 k-points, 8 steps) to 3.6 min (60 atoms, 36 k-points, 7 steps) on 16 vCPUs, summing to 14 min.", "r²SCAN single point, 14 runs: from 9 s (20 atoms, 100 k-points) to 3.3 min (60 atoms, 81 k-points, cell with vacuum) on 16 vCPUs (AMD EPYC), summing to 15 min.", "r²SCAN single point (40 atoms, 6 k-points, cell with vacuum): 40 s on 4 vCPUs (AMD EPYC).", "r²SCAN single point with band energies, 2 runs (cell with vacuum): 1.9 min (60 atoms, 20 k-points, bands at 16 k-points) and 2.8 min (120 atoms, 12 k-points, bands at 17 k-points) on 16 vCPUs.", "r²SCAN single point with band energies, 2 runs (20 atoms, bands at 1 k-point): 16 s (48 k-points) and 21 s (75 k-points) on 4 vCPUs (AMD EPYC).", "HSE06 single point with band energies (20 atoms, 48 k-points, bands at 7 k-points): 49 s on 16 vCPUs (AMD EPYC).", "HSE06 single point (80 atoms, 4 k-points, cell with vacuum): 2.6 h on 32 vCPUs (AMD EPYC).", "HSE06 single point, 2 runs (40 atoms, cell with vacuum): 23 min (6 k-points) and 36 min (16 k-points) on 16 vCPUs (AMD EPYC).", "Together these used 111 vCPU-hours.", "These runs were for 4 cuts of its faces together."]}}